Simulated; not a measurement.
{"formula": "Y2NS", "space_group": "R-3m", "property": "surface energy and work function", "of": {"face": "(1 0 -1 1)", "terminations": ["S, with Y at 0.73 Å beneath it as cut", "Y, with N at 0.82 Å beneath it as cut"]}, "method": {"name": "r²SCAN on a slab", "program": "dft", "known_error": "In our r²SCAN tests, work functions were 0.2 eV too low on average and up to 0.7 (37 faces of 16 crystals), and five elements' mean surface energies within 21% of measurement; compounds' are untested."}, "notes": ["The surface stress is rough: in our test on one face of a metal, it went from 0.8 to 1.9 N/m with the mesh and the thickness.", "The cut breaks 26.2 Y–Y (3.34 to 3.63 Å), 13.1 Y–S (2.77 Å) and 8.7 Y–N (2.47 Å) bonds per nm², for the two new faces together.", "The slab's two sides differ, so its energy and stress are their means, and any pair of numbers is in the order of the terminations.", "The slab is bare and stoichiometric. A learned potential (PET-OMat) chose its cut and starting positions, from which r²SCAN relaxed it, with its middle held. A reconstruction may have been missed, and no other thickness was tried."], "structure": {"cell": {"a": 3.626, "c": 18.68}, "sites": [["Y", "6c", 0, 0, 0.2636], ["N", "3a", 0, 0, 0], ["S", "3b", 0, 0, 0.5]], "relaxed_in": "r²SCAN", "starting_structure": "a calculated one from the Alexandria database", "slab": {"atoms": 20, "thickness_A": 15.5, "surface_cell": {"a": 3.63, "b": 6.57, "gamma": 106.0}}}, "values": {"mean_surface_energy_J_per_m2": 1.5, "work_function_eV": [3.86, 3.21], "mean_tensile_surface_stress_averaged_over_directions_N_per_m": 1.9, "outer_atoms_move_out_from_slab_middle_A": [{"S": 0.11}, {"Y": -0.12}]}, "ground_state": {"method": "r²SCAN", "program": "dft", "energy_above_hull_meV_per_atom": 9, "magnetic_order": "none"}, "notes_on_the_results": {"notes": ["Another cut of this face gives 1.47 J/m², as the mean of its two sides.", "Another cut of this face gives 1.35 J/m²."]}, "run_times": {"this_property": ["The learned potential PET-OMat, first guess at the structure, which DFT may not use (4 atoms): 8 s on 4 vCPUs (AMD EPYC).", "The learned potential PET-OMat, screening and relaxations of candidate slabs, 3 runs (at most 112 atoms): from 24 s (1 face) to 1.9 min (13 faces) on 16 vCPUs (AMD EPYC), summing to 2.9 min.", "r²SCAN relaxation in a fixed cell, 5 runs (cell with vacuum): from 20 s (16 atoms, 60 k-points, 7 steps) to 2.8 min (40 atoms, 30 k-points, 6 steps) on 16 vCPUs (Intel Xeon), summing to 6.1 min.", "r²SCAN single point, 7 runs: from 22 s (16 atoms, 135 k-points, cell with vacuum) to 3.1 min (40 atoms, 72 k-points, cell with vacuum) on 16 vCPUs (Intel Xeon), summing to 8.3 min.", "r²SCAN single point, 2 runs (4 atoms): 65 s (2,835 k-points) and 67 s (3,000 k-points) on 4 vCPUs (Intel Xeon).", "Together these used 4.8 vCPU-hours.", "These runs were for 5 cuts of its faces together."]}}